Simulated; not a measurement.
{"formula": "Ba2GeAs2", "space_group": "P2_1/c", "property": "point defect", "of": {"defect": "N on As's site", "site": ["As", "4e", 0.2363, 0.6003, 0.6637]}, "method": {"name": "HSE06 supercell at one k-point, with the atoms held where r²SCAN+rVV10 left them after a search in PBEsol, and corrected for its size", "program": "VASP 6.6.1, with our DFT code for the band gap and the permittivities, and pydefect 0.10.1 for the correction"}, "notes": ["Charges from +2 to −2 were calculated, in a supercell of 60 atoms whose images lie 9.7 Å apart. There, at one mean-value k-point, away from Γ, VASP relaxed 18 defect structures with PBEsol, and then, with r²SCAN+rVV10, the best at each charge that the defect held. A relaxation stops, often at its first step in the second functional, once it is predicted to gain under 4 meV more in the first or 8 meV in the second, and that gain is counted. One that runs out of steps may have up to 50 meV left. The size correction (after Kumagai and Oba) uses a static permittivity of 14.9 to 18.9 by axis. Of two sites it is on the one that is lowest at a charge of 0, by 0.25 eV in PBEsol. Its other charges were started only there, and on another site its levels may differ.", "An electron that might trap itself beside it wasn't sought. Only the nearest neighbours are listed, so longer bonds may be left out."], "caution": "The crystal's structure or ground state is in some doubt; see the notes after the results.", "values": {"host_band_gap_eV": 0.91, "stable_charges": [0], "transition_levels": []}, "structure": {"cell": {"a": 8.743, "b": 9.69, "c": 7.662, "beta": 106.04}, "sites": [["Ba", "4e", 0.0034, 0.1418, 0.2577], ["Ba", "4e", 0.4824, 0.6625, 0.1022], ["Ge", "4e", 0.3604, 0.0318, 0.9756], ["As", "4e", 0.2363, 0.6003, 0.6637], ["As", "4e", 0.2436, 0.099, 0.6671]], "relaxed_in": "r²SCAN+rVV10", "starting_structure": "a calculated one from the Materials Project"}, "ground_state": {"method": "r²SCAN+rVV10", "program": "our DFT code", "energy_above_hull_meV_per_atom": 0, "magnetic_order": "none"}, "notes_on_the_results": {"notes": ["VASP then ran HSE06 on three of the defect's structures and on the perfect cell, with the atoms held. Those are the states that were stable in r²SCAN or might become so, and the hybrid hasn't tested any other charge. The valence-band top is the perfect cell's highest level, moved by r²SCAN's step from its k-point to the true top, and the gap of 0.9 eV is HSE06's by our DFT code.", "The defect is neutral at every Fermi level, with no level found in the gap. No positive state was found to be stable in the gap. No negative state was found to be stable in the gap (though the crossing (0/−1) lies only 0.24 eV inside the conduction band).", "Counting from the valence-band top, the study from r²SCAN+rVV10's energies, in the same gap, has no level in the gap.", "At a charge of 0, it has 1 Ge at 1.84 Å, where As had 1 Ge at 2.40 Å, and lies 0.6 Å off the site.", "The remaining notes are on the crystal's structure and ground state.", "At its size, the gap in r²SCAN+rVV10 is typically 20 to 40% too narrow, by our tests, and can be under half the real one."], "on_the_method": {"known_error": "This sort of defect wasn't checked systematically, but donors' levels deeper than 0.1 eV were 0.3 eV from measured ones on average, and anion vacancies' 0.5 eV."}}, "run_times": {"this_property": ["Our DFT code, r²SCAN single point (20 atoms, 16 k-points): 16 s on 4 vCPUs (AMD EPYC).", "Our DFT code, r²SCAN single point (20 atoms, 72 k-points): 14 s on 16 vCPUs (AMD EPYC).", "Our DFT code, r²SCAN single point with band energies, 3 runs (20 atoms, 40 k-points): from 13 s (bands at 29 k-points) to 34 s (bands at 99 k-points) on 16 vCPUs (AMD EPYC), summing to 62 s.", "Our DFT code, HSE06 single point with band energies (20 atoms, 24 k-points, bands at 3 k-points): 4.5 min on 32 vCPUs (AMD EPYC).", "Our DFT code, r²SCAN single point with band energies (20 atoms, 36 k-points, bands at 4 k-points): 10 s on 16 vCPUs (Intel Xeon).", "Our DFT code, r²SCAN DFPT Γ-point phonons, permittivity and Born charges with their ground state (20 atoms, 40 k-points, further k-points of its own for the field's response): 3.9 min on 16 vCPUs (AMD EPYC).", "pydefect, finite-size charge corrections, 42 runs: 2 to 9 s each on 4 vCPUs (AMD EPYC), summing to 2.8 min.", "Its runs, timed or not, include those on the perfect crystal, and the semilocal search for the defect's structures."]}}